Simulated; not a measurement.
{"formula": "SrPb(CN2)Cl2", "space_group": "Cm", "property": "orbital make-up of the electronic states", "method": {"name": "r²SCAN, with Löwdin's projections of the states", "program": "our DFT code", "known_error": "In our tests on 61 crystals, our DFT code and VASP agreed within 0.05 eV on a centre and 1 point on a share nine times in ten, but another choice of orbitals often changes a share by 10 to 60% of itself, and typically moves a centre by 0.1 eV, or by 0.3 for an early metal's d and 0.7 for a metal's p."}, "notes": ["Our DFT code projects the states on free atoms' orbitals, made orthogonal by Löwdin's method, and our own script averages over energy, so counts and shares are approximate.", "A shell's centre is the mean energy of the middle 80% of its filled states, over all its element's atoms, and its marks are the means around their 10% and 90% points. Its count includes its share of the bonds, so a formally empty shell has one too.", "What a shell has below the lowest energy that is counted, as in the 2s bands of N, O and F, is left out, so its count can be short.", "Energies are from the valence-band top, and states are counted down to −12 eV, or −17 for Pb 6s. A shell may have gaps between its marks, so its centre is a mean and needn't be a level. Weight in a distant band can pull a mark far out, and the centre too.", "The shares of the highest filled and the lowest empty state are means over any states that are degenerate with them. Those within 0.3 eV can differ, since a flatter band nearby can outweigh that state.", "The rest of the states lies in shells that aren't named, such as most elements' outer s, or in no orbital, as between the atoms. Most metals' empty p shells aren't projected on, so their neighbours' counts and shares take in part of that weight.", "The empty d shell of Sr is projected on for the shares, and not for the counts.", "The d shell of Sr is wide enough to take in part of the neighbours' states, so its weight in the filled states can be too high.", "These states are calculated without spin–orbit coupling, which would split Pb 6p.", "The remaining notes are on the crystal's structure and ground state.", "Without spin–orbit coupling, the gap in r²SCAN of a halide of Tl or Pb is typically about 10% too narrow.", "With spin–orbit coupling a gap in r²SCAN is usually too narrow, so it needn't be nearer the real one than the gap without."], "structure": {"cell": {"a": 9.674, "b": 4.21, "c": 7.416, "beta": 97.99}, "sites": [["Sr", "2a", 0, 0, 0], ["Pb", "2a", 0.3693, 0, 0.5478], ["C", "2a", 0.6815, 0, 0.7618], ["N", "2a", 0.5648, 0, 0.8093], ["N", "2a", 0.7994, 0, 0.7177], ["Cl", "2a", 0.0527, 0, 0.4095], ["Cl", "2a", 0.3093, 0, 0.0992]], "relaxed_in": "r²SCAN", "starting_structure": "a calculated one from the Open Quantum Materials Database"}, "values": {"filled_shells": {"Pb 6s": {"electrons_per_atom": 1.9, "centre_eV": -6.29, "lower_mark_eV": -8.0, "upper_mark_eV": -1.1}, "Pb 6p": {"electrons_per_atom": 1.0, "centre_eV": -3.49, "lower_mark_eV": -5.7, "upper_mark_eV": -0.9}, "C 2p": {"electrons_per_atom": 1.9, "centre_eV": -4.81, "lower_mark_eV": -5.6, "upper_mark_eV": -3.6}, "N 2p": {"electrons_per_atom": 4.0, "centre_eV": -3.23, "lower_mark_eV": -6.2, "upper_mark_eV": -0.6}, "Cl 3p": {"electrons_per_atom": 5.7, "centre_eV": -2.54, "lower_mark_eV": -3.5, "upper_mark_eV": -1.8}}, "shares_within_0.3_eV_of_the_valence_band_top_percent": {"N 2p": 63, "Pb 6s": 14, "Cl 3p": 14, "Pb 6p": 3, "Sr 4d": 3, "C 2p": 1, "the rest": 2}, "shares_within_0.3_eV_of_the_conduction_band_bottom_percent": {"Pb 6p": 72, "Sr 4d": 4, "Cl 3p": 4, "N 2p": 3, "C 2p": 1, "the rest": 15}, "shares_of_the_highest_filled_state_percent": {"N 2p": 67, "Pb 6s": 15, "Cl 3p": 13, "Pb 6p": 1, "the rest": 3}, "shares_of_the_lowest_empty_state_percent": {"Pb 6p": 76, "Sr 4d": 7, "Cl 3p": 3, "N 2p": 2, "the rest": 13}}, "ground_state": {"method": "r²SCAN", "program": "our DFT code", "energy_above_hull_meV_per_atom": 6, "magnetic_order": "none"}, "run_times": {"this_property": ["Our DFT code, r²SCAN single point with density of states, 2 runs (7 atoms, 196 k-points, 1,800-point k-mesh for the density of states): 28 to 55 s each on 16 vCPUs (Intel Xeon).", "Of these, the runs added for the analysis of the shells (methods run: r²SCAN) used 15 vCPU-minutes.", "Of these, the runs added for the analysis of the band edges (methods run: r²SCAN) used 7.5 vCPU-minutes.", "A calculation may also rest on runs that weren't added for it."]}}